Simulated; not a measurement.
{"fragment": "CH", "formula": "CH", "face": "Mo₅Si₃(110)", "about": "Part of a network of reactions for the thermal atomic layer deposition of Mo5Si3 on itself. The slab was cut from the crystal at rev-vdW-DF2's lattice (a = 9.661, c = 4.905 Å), and is 6.8 Å thick, with its lowest 39% of atoms held and Si outermost. In rev-vdW-DF2 it had the lowest surface energy of 18 endings of 3 low-index faces that aren't polar, each in its smallest cell, at chemical potentials midway between those of the film's equilibria with its two neighbouring solids. In rev-vdW-DF2's tests of this slab with Cl, CO and an adatom, a finer k-mesh than the energies' moved an energy of adsorption by up to 0.01 eV (0.7%), a wider cell (where the site was the same) by 0.010 eV (0.5%), and more held layers by 0.11 eV (5.8%), where the percentages are of those energies' mean size.", "method": "Plane-wave PAW DFT. rev-vdW-DF2 made the structures and vibrations, from starts that learned potentials proposed, and r²SCAN+rVV10, optB88-vdW and RPBE are single points on those structures. optB88-vdW is close kin to rev-vdW-DF2, so their agreement shows little, and RPBE has no dispersion, so it binds large fragments too weakly. A star marks what is adsorbed. Each fragment is alone in its cell on a clean face, where a film that grows is crowded and rough. Energies are electronic, with no zero-point energy unless they say so. The slab is Mo30Si24, with its lowest 21 atoms held, in a cell of 1.01 nm² by 22.5 Å, with a dipole correction. Its k-mesh is 2×2 shifted for structures and 3×3 for energies, which are extrapolated from a Gaussian smearing of 0.2 eV. Each energy had a search for lower electronic states. rev-vdW-DF2's also tested for a magnet, and the other methods have spin only where it found one. Free molecules and solids were relaxed in rev-vdW-DF2 too, in cells and meshes of their own, and each method has one cutoff for them and the slab. Atoms count as bonded within 1.22 times the sum of their covalent radii plus 0.1 Å, and hollows of different stacking aren't told apart. Wavenumbers are with the slab held still, so by the reduced mass the stretch of a bond to one of its atoms is too low, by up to about half where that atom is much the lighter.", "search": "The learned potential PET-MAD relaxed 32 starts, which were made by docking it at random sites. It then tried 16 changes to the lowest. Another learned potential relaxed 48 more starts. DFT relaxed 2 of the proposed structures.", "known_errors": ["Against 9 binding energies of H, O and small molecules on Ru, Rh and Ir, derived from measurements, the mean absolute error was 0.33 eV (29% of the mean size) in rev-vdW-DF2, 0.49 (43%) in r²SCAN+rVV10, 0.33 (29%) in optB88-vdW and 0.29 (25%) in RPBE. In rev-vdW-DF2, all of them were too strong. RPBE's error is mostly that of NH₃ and two alkanes, which it binds too weakly or not at all. In rev-vdW-DF2, 7 differences between them of over 0.2 eV (0.61 on average) were 25% off, and 100% had the right sign. So rev-vdW-DF2 missed our pass mark (0.2 eV and 25%, with differences under 50% off and 85% right in sign). Trends between faces are barely tested. No measured case had a halogen, a precursor or a large ligand, or was on Mo or a compound.", "A random 75 early fragments were searched again, about three times as hard and from another seed. In rev-vdW-DF2 that found a state over 0.1 eV lower (3% of a mean formation energy) in 6 of them, by at most 0.8 eV. The larger ones among them had had about 50 to 65 starts on PET-MAD, where later ones have 112."], "formation_energy_eV": {"reaction": "CH4(g) → CH* + 1.5 H2(g)", "rev-vdW-DF2": 0.95, "r²SCAN+rVV10": 1.03, "optB88-vdW": 0.96, "RPBE": 1.32, "range": "0.37 eV, 35% of their mean size (0.08 eV without RPBE)", "signs": "agree"}, "in_rev-vdW-DF2": {"bonded": "C to 2 Mo and 1 Si", "bonds_to_the_slab_Å": {"C1–Si(s)": [1.95], "C1–Mo(s)": [2.09, 2.09]}, "own_bonds_Å": {"C1–H2": 1.1}, "bader_charge_e": -1.18, "bader_charges_e": {"C1": -1.25, "H2": 0.07}, "work_function_eV": {"clean": 4.92, "with_it": 4.83}, "d_band_centre_of_the_bonded_atoms_when_clean_eV": -0.32, "largest_move_of_a_slab_atom_Å": 0.14, "wavenumbers_cm-1": "370 420 589 656 692 3017", "poses_and_their_eV_above_it_on_the_structures_mesh": [["C to 2 Mo and 1 Si", 0.0], ["C to 1 Mo and 2 Si", 0.02]], "structure_Å": "C1 0.00 0.00 0.35; H2 -0.16 0.15 1.43; Si(s) -1.14 1.06 -0.81; Mo(s) 1.63 0.39 -0.90; Mo(s) -0.27 -1.65 -0.90"}, "run_times": ["a search for a fragment's poses with the learned potential PET-MAD (56 atoms): 89 s on 16 vCPUs (AMD EPYC).", "relaxations with a learned potential, and not DFT (56 atoms): 4 s on one shared H100.", "rev-vdW-DF2 relaxation of a slab, 3 runs (54 to 56 atoms): 20 to 212 s each on 16 vCPUs (AMD EPYC, Intel Xeon).", "rev-vdW-DF2 single point on a slab, with a search for lower electronic states, 4 runs (54 to 56 atoms): 14 to 346 s each on 16 vCPUs (AMD EPYC, Intel Xeon).", "r²SCAN+rVV10 single point on a slab, with a search for lower electronic states, 2 runs (54 to 56 atoms): 55 to 105 s each on 16 vCPUs (AMD EPYC, Intel Xeon).", "optB88-vdW single point on a slab, with a search for lower electronic states, 2 runs (54 to 56 atoms): 19 to 67 s each on 16 vCPUs (AMD EPYC, Intel Xeon).", "RPBE single point on a slab, with a search for lower electronic states, 2 runs (54 to 56 atoms): 16 to 47 s each on 16 vCPUs (AMD EPYC).", "rev-vdW-DF2 force constants of an adsorbate by finite differences in the DFT code (56 atoms): 158 s on 16 vCPUs (AMD EPYC)."]}